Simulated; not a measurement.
{"fragment": "HCO", "formula": "CHO", "covered_by": "F*, 12 in the cell, or 10.7 a nm²", "face": "Mo(110)", "about": "Part of a network of reactions for the thermal atomic layer deposition of Mo on itself. The slab was cut from the crystal at rev-vdW-DF2's lattice (a = 3.149 Å), and is 6.7 Å thick, with its lowest 50% of atoms held. In rev-vdW-DF2's tests of this slab with Cl, CO and an adatom, a finer k-mesh than the energies' moved an energy of adsorption by up to 0.03 eV (1.5%), a wider cell (where the site was the same) by 0.02 eV (0.8%), and more held layers by 0.02 eV (0.9%), where the percentages are of those energies' mean size. ", "method": "Plane-wave PAW DFT in our DFT code. rev-vdW-DF2 made the structures and vibrations, from starts that learned potentials proposed, and r²SCAN+rVV10, optB88-vdW and RPBE are single points on those structures. optB88-vdW is close kin to rev-vdW-DF2, so their agreement shows little. RPBE has no dispersion, so it binds large fragments too weakly, to the slab and to each other. A star marks what is adsorbed. Energies are electronic, with no zero-point energy unless they say so. PET-MAD ran with D3 dispersion. The slab is Mo64, with its lowest 32 atoms held, in a cell of 1.12 nm² by 22.5 Å, with a dipole correction. Its k-mesh is 2×2 shifted for structures and 3×3 for energies, which are extrapolated from a Gaussian smearing of 0.2 eV. Each energy had a search for lower electronic states. rev-vdW-DF2's also tested for a magnet, and the other methods have spin only where it found one. In a bond or a structure the slab's atoms are marked (s) and the layer's (l), and z is from the slab's highest atom under the layer alone. Atoms count as bonded within 1.22 times the sum of their covalent radii plus 0.1 Å, and hollows of different stacking aren't told apart. Wavenumbers are with the slab held still, so by the reduced mass the stretch of a bond to one of its atoms is too low, by up to about half where that atom is much the lighter. The layer is held still too, so the stretch of a heavy atom's bond to one of its light atoms can be several times too low. The layer's copies are spectators, and whatever the equation names is added to them. Every structure has that same count, which stay whole on the slab but are arranged anew, and its energy is taken against the layer alone, as its own search arranged it, which needn't be the lowest way. What is added can squeeze the spectators into the rest of a small cell, which can cost more than on a wide face at this coverage. Only a metal atom that is added, bare or in a complex, may bond to spectators, and not if one of its ligands is their like. Any other bond to one counts as another species, and so as another step. Whether such a layer would form, or last at a process's temperature, isn't tested here.", "the_layer_alone_in_rev-vdW-DF2": {"copies_by_their_bonds": {"F to 3 Mo": 8, "F to 2 Mo": 4}}, "known_errors": ["Against 9 binding energies of H, O and small molecules on Ru, Rh and Ir, derived from measurements, the mean absolute error was 0.33 eV (29% of the mean size) in rev-vdW-DF2, 0.49 (43%) in r²SCAN+rVV10, 0.33 (29%) in optB88-vdW and 0.29 (25%) in RPBE. In rev-vdW-DF2, all of them were too strong. RPBE's error is mostly that of NH₃ and two alkanes, which it binds too weakly or not at all. In rev-vdW-DF2, 7 differences between them of over 0.2 eV (0.61 on average) were 25% off, and 100% had the right sign. So rev-vdW-DF2 missed our pass mark (0.2 eV and 25%, with differences under 50% off and 85% right in sign). Trends between faces are barely tested. No measured case had a halogen, a precursor or a large ligand, or was on Mo or a compound.", "That check is of clean faces. Among spectators only two values were checked, water's binding among O on Ru and CO's barrier to burning among O on Rh (with 0.44 of a layer, against the measured 0.5), and the mean absolute error was 0.18 eV (20% of the mean size) in rev-vdW-DF2, 0.33 (37%) in r²SCAN+rVV10, 0.18 (21%) in optB88-vdW and 0.27 (30%) in RPBE. These are too few for a pass.", "A lower arrangement may exist. A fragment that is no step's reactant has seldom had such a start.", "Of 161 random states and tops on covered faces, a search twice as long from another seed found one lower by over 0.1 eV for 29 (18%), by 1.12 eV at most, and only a higher one for 25. It found one for 1 of the 2 that had none.", "In 14 random cases with no spin in the narrower cells, VASP's r²SCAN+rVV10 gave the saddles' heights over their two ends within 0.008 eV of this program's on average (1.0% of their mean size), and 0.04 eV at worst."], "search": "The learned potential PET-MAD relaxed 72 starts, and then 32 changes to the lowest. Some were set aside, as it broke up (2 starts). Another learned potential relaxed the lowest again. DFT relaxed 5 of the proposed structures.", "reaction": "CH4(g) + H2O(g) → HCO* + 2.5 H2(g)", "its_energy_eV": {"covered": {"rev-vdW-DF2": 0.36, "r²SCAN+rVV10": 0.4, "optB88-vdW": 0.35, "RPBE": 1.15, "range": "0.80 eV, 142% of their mean size (0.05 eV without RPBE)", "signs": "agree"}, "clean": {"rev-vdW-DF2": 0.19, "r²SCAN+rVV10": 0.25, "optB88-vdW": 0.16, "RPBE": 0.96}}, "rise_from_the_clean_face_eV": {"rev-vdW-DF2": 0.17, "r²SCAN+rVV10": 0.15, "optB88-vdW": 0.19, "RPBE": 0.19, "range": "0.04 eV, 23% of their mean size (0.04 eV without RPBE)", "signs": "agree"}, "in_rev-vdW-DF2": {"bonded": "C to 3 Mo; O to 2 Mo", "bonded_on_the_clean_face": "C to 3 Mo; O to 2 Mo", "bonds_to_the_slab_Å": {"C1–Mo(s)": [2.19, 2.19, 2.34], "O3–Mo(s)": [2.1, 2.1]}, "own_bonds_Å": {"C1–H2": 1.1, "C1–O3": 1.42}, "bader_charge_e": -1.06, "bader_charges_e": {"C1": -0.14, "H2": 0.1, "O3": -1.03}, "work_function_eV": {"the_layer_alone": 5.59, "with_it": 5.74}, "wavenumbers_cm-1": "189 305 345 400 529 743 867 1188 2978", "to_the_nearest_spectators_Å": ["C1–F(l) 2.83", "O3–F(l) 2.85", "O3–F(l) 2.87"], "structure_Å": "C1 0.00 0.00 1.42; H2 0.33 -0.19 2.46; O3 -1.37 0.39 1.41; Mo(s) 0.59 1.56 0.01; Mo(s) 1.15 -1.11 -0.07; Mo(s) -1.45 -1.13 -0.03; Mo(s) -2.41 1.50 -0.04; F(l) 0.27 2.81 1.66; F(l) -2.23 3.10 1.38; F(l) -3.07 -1.92 1.51"}, "run_times": ["a search for a fragment's layers with the learned potential PET-MAD (90 atoms): 5,253 s on 16 vCPUs (AMD EPYC).", "anneals by molecular dynamics, and relaxations with a learned potential, and not DFT (76 atoms): 202 s on one shared H100.", "relaxations with a learned potential, and not DFT, 2 runs (76 to 79 atoms): 2 to 4 s each on one shared H100.", "rev-vdW-DF2 relaxation of a slab in our DFT code, 10 runs (76 to 79 atoms): 44 to 336 s each on 16 vCPUs (AMD EPYC, Intel Xeon).", "rev-vdW-DF2 single point on a slab in our DFT code, with a search for lower electronic states, 3 runs (76 to 79 atoms): 23 to 893 s each on 16 vCPUs (AMD EPYC, Intel Xeon).", "a search for a fragment's poses with the learned potential PET-MAD (67 atoms): 72 s on 16 vCPUs (AMD EPYC).", "a search for a fragment's poses among spectators with the learned potential PET-MAD (79 atoms): 363 s on 16 vCPUs (Intel Xeon).", "r²SCAN+rVV10 single point on a slab in our DFT code, with a search for lower electronic states, 2 runs (76 to 79 atoms): 131 to 183 s each on 16 vCPUs (AMD EPYC, Intel Xeon).", "optB88-vdW single point on a slab in our DFT code, with a search for lower electronic states, 2 runs (76 to 79 atoms): 45 to 53 s each on 16 vCPUs (AMD EPYC).", "RPBE single point on a slab in our DFT code, with a search for lower electronic states, 2 runs (76 to 79 atoms): 31 to 46 s each on 16 vCPUs (AMD EPYC).", "rev-vdW-DF2 force constants of an adsorbate by finite differences in our DFT code (79 atoms): 569 s on 16 vCPUs (Intel Xeon)."]}